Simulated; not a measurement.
{"material": "a (100) superlattice of anatase TiO₂ and SiO₂, with 2 and 1 planes of cations in turn, stress-free", "wanted": "its permittivity, soft modes and gap, as a capacitor's dielectric", "series": ["a (100) superlattice of anatase TiO₂ and SiO₂, stress-free: the number of planes of each changes", "a (100) superlattice of anatase TiO₂ and another oxide, with 2 and 1 planes of cations in turn, stress-free: that oxide changes", "a (hkl) superlattice of anatase TiO₂ and SiO₂, with 2 and 1 planes of cations in turn, stress-free: the layers' plane changes"], "method": "Plane-wave PAW DFT in VASP 6.6.1 (a patched build, r10), at 0 K and without spin, in a neutral periodic cell, Ti₈Si₄O₂₄. It has a cutoff of 600 eV, mostly the GW potentials, a correction for Pulay stress, and 8 k-points, moved a quarter of a step off Γ. The learned potential PET-MAD searched for distortions from 34 shaken starts, and PBEsol relaxed its lowest minimum. Each functional relaxed the atoms and the lattice itself, and went on downhill wherever a vibration at Γ was unstable, alone or with a strain, whose stiffness was taken from the learned potential. So only distortions with this cell's period were tried. Force constants are by central differences: along all 105 directions in PBEsol, and along the soft and polar ones (17 in r²SCAN+rVV10 and 26 in the LDA) in the others, with PBEsol's between the rest. Optical permittivities and Born charges are by perturbation theory, which VASP doesn't have for meta-GGAs. So each permittivity that is labelled r²SCAN+rVV10 has that functional's structure and forces, but PBEsol's optical part and Born charges on that structure. For fields of 1 MV/cm, the atoms are relaxed at fixed strain under the field's forces on their zero-field Born charges, with the symmetry that the field leaves. Gaps are on a finer mesh through Γ. A hybrid's is for the r²SCAN+rVV10 structure, as PBEsol's gap there plus the hybrid's change from it on a coarse mesh. The dielectric-dependent hybrid is PBE0 with its share of exact exchange set to 1 over PBEsol's mean optical permittivity there.", "definitions": "Permittivities are relative and at fixed strain, for one domain with classical ions at 0 K, and have no part from moving walls, hopping defects or carriers. a, b and c are the conventional axes of the ideal anatase structure, as this cell deforms them. Where it shears them, values along a, b and c are along the three perpendicular directions that lie nearest to them. A mean is a third of the trace. A numerical range is for every force constant being 0.1 eV/Å² stiffer or softer, and a permittivity is given as over a value where a direction that carries a dipole is too flat to resolve. The permittivity between two fields is the change in electric displacement over the change in field, each applied to the relaxed cell. An axis's soft mode is the lowest transverse vibration that gives at least a tenth of the ions' permittivity along it, or else the one that gives most. Where several give about a tenth, a slight change in the forces can change which that is. A negative frequency is an imaginary one. A polar distortion is one that allows a polarisation which the ions on their ideal sites wouldn't, and may be only a dopant's off-centring. Shifts are from the nearest ideal sites, less the anions' mean shift. Their polarisation has no part from the electrons, and includes that of the atoms that move around a dopant or vacancy, which isn't ferroelectricity. Space groups hold within 0.012 Å, and coordinations are Hoppe's effective ones. A cell's framework is the bonds of the cations on Ti's sites, up to 1.3 times each one's mean length. The cell counts as its phase while it keeps most of the ideal framework's bonds, gains few others, and keeps roughly its shape, so it may be tilted, distorted, or rebuilt around a dopant.", "known_errors": ["Against measurements, where the first method is judged by marks that were set beforehand. In these checks alone, a cell with any polar distortion counts as having a 1/ε of 0, since none of the measured crystals is ferroelectric.", "1/ε of rutile, anatase, SnO₂ and GeO₂ at room temperature, in r²SCAN+rVV10, PBEsol and the LDA: 7 values are off by a mean 27%, 31% and 21%, or with signs −23%, −31% and −19% (mark 20%). That misses.", "1/ε of rutile, titanates and BaZrO₃ under 50 K, in r²SCAN+rVV10, PBEsol and the LDA: 6 values are off by a mean 32%, 49% and 31%, or with signs −27%, −49% and −2.7% (mark 20%). That misses.", "1/ε between undoped oxides or their axes, in r²SCAN+rVV10, PBEsol and the LDA: 20 changes are off by 23%, 24% and 26% of their mean size (mark 50%); the sign is right in 20, 20 and 20 of 20 (mark 80%). That passes. Scored again afterwards, with each polar cell's own permittivity: 20 changes are off by 24%, 26% and 26% of their mean size; the sign is right in 20, 19 and 20 of 20.", "SrTiO₃'s permittivity between ±1 MV/cm at room temperature, from a fit that is probably extrapolated, and which of two directions in rutile a field lowers more, in r²SCAN+rVV10, PBEsol and the LDA: 1 value is off by 39%, 54% and 17%, or with signs 39%, 54% and 17% (mark 30%); the sign is right in 1, 1 and 1 of 1 (mark 100%). That misses.", "Undoped oxides' soft modes at room temperature, in r²SCAN+rVV10, PBEsol and the LDA: 11 values are off by a mean 17%, 27% and 15%, or with signs −14%, −27% and −9% (mark 15%). That misses.", "Undoped oxides' lattice constants at room temperature, in r²SCAN+rVV10, PBEsol and the LDA: 12 values are off by a mean 0.2%, 0.3% and 1.2%, or with signs −0.2%, −0.3% and −1.2% (mark 0.5%). That passes.", "Undoped oxides' optical permittivity, which for the first method is PBEsol's on its structure, in r²SCAN+rVV10, PBEsol and the LDA: 7 values are off by a mean 15%, 16% and 15%, or with signs 15%, 16% and 15% (mark 10%). That misses.", "Undoped oxides' gaps, mostly optical ones, in HSE06, the dielectric-dependent hybrid, r²SCAN+rVV10, PBEsol and the LDA: 18 values are off by a mean 8%, 6%, 29%, 42% and 40%, or with signs −2.6%, 3.0%, −29%, −42% and −40% (mark 10%); 11 changes are off by 38%, 20%, 38%, 48% and 43% of their mean size (mark 50%); the sign is right in 10, 11, 10, 9 and 10 of 11 (mark 80%). That passes.", "No superlattice has a check against measurements.", "A ferroelectric cell's permittivity is that of one frozen domain. So a dopant or strain that makes it more polar can lower it here, and yet raise it at room temperature, by bringing the Curie point nearer. No such permittivity has a check against measurements.", "A finer k-mesh moved a soft mode's force constant by up to 0.1 eV/Å² in rutile, anatase and SrTiO₃, which is about 3% of a permittivity of 100, and 30% of one of 1,000. Equivalent axes can differ by as much. Four cases were repeated whole on finer meshes, which moved their gaps by under 1%.", "In the first 63 repeats in Quantum ESPRESSO, with other potentials, PBEsol's 1/ε differed by a median 3%. Soft crystals differed more: KTaO₃'s permittivity was about 330 here and 2,500 there, and BaO's 109 and 75.", "The learned potential slightly favours polar forms. Of the first 135 cells that were searched again from another seed, two ended lower, by 1 and 4 meV per formula unit. "], "static_permittivity_normal_to_the_layers": {"r²SCAN+rVV10": 27.0, "PBEsol": 29.1, "LDA": 26.1}, "static_permittivity_along_a_b_c": {"r²SCAN+rVV10": [27.0, 33.6, 21.1], "PBEsol": [29.1, 36.0, 22.4], "LDA": [26.1, 31.8, 20.5]}, "mean_static_permittivity": {"r²SCAN+rVV10": 27.2, "PBEsol": 29.2, "LDA": 26.1}, "principal_static_permittivities": {"r²SCAN+rVV10": [20.6, 26.7, 34.5], "PBEsol": [21.7, 28.8, 37.0], "LDA": [20.1, 25.9, 32.4]}, "optical_permittivity_along_a_b_c": {"PBEsol on the r²SCAN+rVV10 structure": [5.4, 5.54, 5.11], "PBEsol": [5.41, 5.5, 5.11], "LDA": [5.44, 5.54, 5.12]}, "normal to the layers": {"static_permittivity's_numerical_range": {"r²SCAN+rVV10": [26.6, 27.4], "PBEsol": [28.6, 29.7], "LDA": [25.8, 26.5]}, "permittivity_between_fields_of_±1_MV_per_cm": {"r²SCAN+rVV10": 26.9, "PBEsol": 29.0, "LDA": 26.0}, "polarisation_gained_in_each_field_uC_per_cm2": {"r²SCAN+rVV10": [2.29, 2.3], "PBEsol": [2.47, 2.49], "LDA": [2.22, 2.22]}, "energy_stored_in_each_field_J_per_cm3": {"r²SCAN+rVV10": [1.14, 1.15], "PBEsol": [1.23, 1.24], "LDA": [1.1, 1.1]}}, "soft_mode_along_a_b_c_per_cm": {"r²SCAN+rVV10": [280, 154, 330], "PBEsol": [108, 145, 317], "LDA": [277, 150, 326]}, "its_share_of_the_ions'_permittivity": {"r²SCAN+rVV10": [0.24, 0.21, 0.09], "PBEsol": [0.11, 0.17, 0.08], "LDA": [0.29, 0.11, 0.1]}, "the_cell's_lowest_and_highest_optical_vibration_per_cm": {"PBEsol": [97, 1156]}, "gap_eV": {"r²SCAN+rVV10": 2.57, "PBEsol": 2.18, "LDA": 2.21, "HSE06": 3.78, "dielectric-dependent hybrid": 3.92}, "dielectric-dependent_hybrid's_share_of_exact_exchange": 0.187, "space_group": {"r²SCAN+rVV10": "P1, with a polar distortion", "PBEsol": "P1, with a polar distortion", "LDA": "P1, with a polar distortion"}, "a_b_c_A": {"r²SCAN+rVV10": [3.499, 3.759, 10.053], "PBEsol": [3.505, 3.766, 10.07], "LDA": [3.481, 3.736, 9.96]}, "angles_deg": {"r²SCAN+rVV10": [90.5, 89.7, 90.3], "PBEsol": [90.5, 89.7, 90.3], "LDA": [90.4, 89.8, 90.3]}, "volume_per_formula_unit_A3": {"r²SCAN+rVV10": 33.05, "PBEsol": 33.22, "LDA": 32.39}, "mean_polar_shift_of_Ti_along_a_b_c_A": {"r²SCAN+rVV10": [-0.009, 0.018, 0.005], "PBEsol": [-0.01, 0.018, 0.005], "LDA": [-0.01, 0.016, 0.008]}, "polarisation_of_the_ions'_shifts_by_formal_charges_uC_per_cm2": {"r²SCAN+rVV10": 14.9, "PBEsol": 14.7, "LDA": 14.9}, "what_explains_them_in_r²SCAN+rVV10": {"by_element": {"Ti": {"mean_bond_A": 1.93, "shortest_bond_A": 1.76, "coordination": 5.6, "largest_shift_A": 0.28, "mean_PBEsol_born_charge_along_a_b_c_e": [5.67, 6.34, 5.29]}, "Si": {"mean_bond_A": 1.676, "shortest_bond_A": 1.556, "coordination": 4.4, "largest_shift_A": 0.93, "mean_PBEsol_born_charge_along_a_b_c_e": [4.53, 3.59, 3.61]}, "O": {"largest_shift_A": 0.74, "mean_PBEsol_born_charge_along_a_b_c_e": [-2.65, -2.71, -2.37]}}, "framework's_bonds": {"ideal": 72, "lost": 6, "new": 0}, "valence_edge": {"over_the_mean_potential_at_the_oxygen_cores_eV": 122.63, "elements'_shares": {"O": 0.97}}, "conduction_edge": {"over_the_mean_potential_at_the_oxygen_cores_eV": 125.2, "elements'_shares": {"Ti": 0.93, "O": 0.07}}}, "changes": {"from": "anatase TiO₂, stress-free", "1000 over the mean static permittivity": {"r²SCAN+rVV10": 15.7, "PBEsol": 15.0, "LDA": 15.8, "methods_agree_on_the_sign": "yes"}, "the gap, in eV": {"r²SCAN+rVV10": 0.02, "PBEsol": 0.04, "LDA": 0.1, "HSE06": 0.09, "dielectric-dependent hybrid": 0.42, "methods_agree_on_the_sign": "too close to tell"}}, "r²SCAN+rVV10_structure": {"cell_A": [[-0.021, 7.518, -0.033], [5.263, -1.916, 5.047], [5.243, -1.874, -5.006]], "fractional_positions": {"Ti": "0.0167 0.0318 0.0117; 0.4943 0.0142 0.9917; 0.2512 0.2555 0.7508; 0.7522 0.2468 0.7788; 0.0839 0.9112 0.4189; 0.3290 0.6708 0.6564; 0.5687 0.8807 0.4060; 0.8264 0.6575 0.6394", "Si": "0.1500 0.3734 0.3019; 0.4752 0.5637 0.0998; 0.7342 0.2551 0.4029; 0.8964 0.6258 0.0465", "O": "0.1159 0.1454 0.2453; 0.5793 0.1230 0.2449; 0.0175 0.2344 0.8228; 0.9813 0.8176 0.1792; 0.5084 0.2280 0.8155; 0.2528 0.4253 0.5330; 0.2590 0.0647 0.9732; 0.1627 0.0724 0.6000; 0.0717 0.5304 0.1503; 0.3699 0.4305 0.2431; 0.4963 0.7804 0.1563; 0.7195 0.4173 0.5252; 0.7624 0.0750 0.9791; 0.6961 0.0906 0.5699; 0.6921 0.5477 0.1165; 0.9339 0.3028 0.3601; 0.0696 0.6862 0.5943; 0.4206 0.8584 0.8080; 0.3582 0.5128 0.8840; 0.3211 0.8480 0.4320; 0.5722 0.6950 0.5961; 0.9107 0.7962 0.8673; 0.8278 0.4850 0.8570; 0.8228 0.8464 0.4424"}}, "run_times": ["a search with the learned potential PET-MAD (36 atoms): 145 s on 16 vCPUs (AMD EPYC).", "PBEsol relaxation in VASP, 2 runs (36 atoms): 147 to 184 s each on 32 vCPUs (AMD EPYC, Intel Xeon).", "PBEsol forces on displaced atoms in VASP, 10 runs (36 atoms): 1,052 to 1,696 s each on 32 vCPUs (AMD EPYC, Intel Xeon).", "r²SCAN+rVV10 relaxation in VASP (36 atoms): 653 s on 32 vCPUs (AMD EPYC).", "PBEsol permittivity and Born charges by perturbation theory in VASP, 2 runs (36 atoms): 867 to 1,112 s each on 32 vCPUs (AMD EPYC, Intel Xeon).", "r²SCAN+rVV10 forces on displaced atoms in VASP, 5 runs (36 atoms): 756 to 1,181 s each on 32 vCPUs (AMD EPYC, Intel Xeon).", "r²SCAN+rVV10 relaxation under constant forces in VASP, 2 runs (36 atoms): 606 to 916 s each on 32 vCPUs (AMD EPYC).", "r²SCAN+rVV10 levels on a fine mesh in VASP (36 atoms): 450 s on 32 vCPUs (AMD EPYC).", "PBEsol relaxation under constant forces in VASP, 2 runs (36 atoms): 182 to 212 s each on 32 vCPUs (AMD EPYC, Intel Xeon).", "PBEsol levels on a fine mesh in VASP, 2 runs (36 atoms): 210 to 449 s each on 32 vCPUs (AMD EPYC, Intel Xeon).", "LDA relaxation in VASP (36 atoms): 292 s on 32 vCPUs (AMD EPYC).", "LDA forces on displaced atoms in VASP, 10 runs (36 atoms): 117 to 639 s each on 32 vCPUs (AMD EPYC, Intel Xeon).", "LDA permittivity and Born charges by perturbation theory in VASP (36 atoms): 847 s on 32 vCPUs (AMD EPYC).", "LDA relaxation under constant forces in VASP, 2 runs (36 atoms): 180 to 194 s each on 32 vCPUs (AMD EPYC).", "LDA levels on a fine mesh in VASP (36 atoms): 327 s on 32 vCPUs (AMD EPYC).", "HSE06 single point in VASP (36 atoms): 980 s on 32 vCPUs (AMD EPYC).", "dielectric-dependent hybrid single point in VASP (36 atoms): 478 s on 32 vCPUs (Intel Xeon)."]}